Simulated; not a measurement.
{"formula": "K3(SeO4)F", "space_group": "I4/mcm", "property": "refractive index and optical absorption", "method": {"name": "r²SCAN by independent particles, moved to HSE06's gap, without excitons, local fields, phonons or spin–orbit coupling", "program": "dft", "known_error": "In our tests on 54 crystals with direct gaps over 1.2 eV, it missed the refractive index measured below the gap by 3% on average, while Abbe numbers were about a quarter too high, and absorption near the edge was often only half the measured."}, "notes": ["The onsets share the error of HSE06's gap. In our tests on 19 crystals other than halides to which it gave over 6 eV, HSE06 missed the measured gap, mostly an edge of absorption, by 0.65 eV on average, and was usually too narrow.", "The remaining notes are on the crystal's structure and ground state.", "The gap in r²SCAN is typically 20 to 30% too narrow, by our tests."], "values": {"refractive_index_at_long_wavelengths": 1.56, "electronic_permittivity": 2.44, "refractive_index_at_589_nm": 1.57, "refractive_index_at_589_nm_by_polarisation": {"across c": 1.57, "along c": 1.58}, "birefringence_at_long_wavelengths": 0.012, "birefringence_at_589_nm": 0.012, "abbe_number": 65, "onset_of_direct_absorption_at_1_per_μm_eV": 6.66, "onset_above_band_gap_eV": 0.45, "onset_of_direct_absorption_at_10_per_μm_eV": 7.52, "direct_absorption_at_589_nm_per_μm": 0, "efficiency_of_an_ideal_solar_cell_0.5_μm_thick_by_direct_absorption_percent": 0.0}, "structure": {"cell": {"a": 7.282, "c": 11.429}, "sites": [["K", "4a", 0, 0, 0.25], ["K", "8h", 0.1875, 0.6875, 0], ["Se", "4b", 0, 0.5, 0.25], ["O", "16l", 0.1286, 0.6286, 0.3356], ["F", "4c", 0, 0, 0]], "relaxed_in": "r²SCAN", "starting_structure": "a calculated one from the Materials Project"}, "ground_state": {"method": "r²SCAN", "program": "dft", "energy_above_hull_meV_per_atom": 0, "magnetic_order": "none"}, "notes_on_the_results": {"notes": ["Every transition is moved up by 1.26 eV, which makes the least direct gap 6.33 eV, as in HSE06. The band gap in HSE06 is 6.21 eV, and without phonons nothing is absorbed between the two.", "The transition across r²SCAN's least direct gap, at Γ, is weak: its Kane energy 2|p|²/m is 0.09 eV, as a mean over polarisations (0.14 across c and 0.00 along c). That is summed over the 2 transitions within about 0.03 eV of the lowest. The first transition at that point whose mean Kane energy is 1 eV or more lies 1.11 eV higher.", "Direct absorption that is under 1 per μm, but can still matter in a thick piece, begins at the least direct gap of 6.33 eV.", "Some polarisation reaches 1 per μm at 6.63 eV, and at 6.72 eV all of them do, a spread of 0.09 eV. By axis, it is first reached at 6.63 eV across c and 6.72 eV along c.", "Up to 13 eV, the mean ε₂, smoothed, has peaks of 2.1 at 8.5 eV, 2.7 at 9.9 eV and 3.3 at 12.1 eV."]}, "run_times": {"this_property": ["HSE06 single point with band energies (18 atoms, 16 k-points, bands at 2 k-points): 19 s on 16 vCPUs (AMD EPYC).", "r²SCAN single point with independent-particle optics, 2 runs (18 atoms, 75 k-points): 12 s (1 k-point for the optics, 38 empty bands) and 4.0 min (62 empty bands) on 4 vCPUs (AMD EPYC).", "Together these used 22 vCPU-minutes."]}}